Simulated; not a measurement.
{"formula": "Pt4Si", "space_group": "P4/nmm", "property": "electron–phonon coupling and superconductivity", "method": {"name": "Harmonic phonons and their coupling to the electrons by linear response in PBEsol, with spin–orbit coupling, and then the isotropic Eliashberg equations, with an assumed μ* of 0.13, the conventional value (arXiv:cond-mat/9604124), which we take at the phonons' root mean square energy", "program": "dft", "known_error": "In our tests on 11 heavy superconductors it gave 0.4 to 3.4 times the measured transition temperatures, and typically 0.8 times."}, "notes": ["The mesh of phonons stands for a supercell 11 Å wide. The electrons' smearing of 0.4 eV, with which the phonons were calculated, can hide a weak charge-density wave. For the sums over the Fermi surface, the phonons and their coupling were interpolated onto a much denser mesh.", "A transition temperature of zero means that none was found down to 0.1 K.", "It's in PBEsol since we don't run r²SCAN's linear response with spin–orbit coupling."], "caution": "Some of these results are doubtful; see the notes after them.", "structure": {"origin_choice": 2, "cell": {"a": 3.949, "c": 9.865}, "sites": [["Pt", "2a", 0.75, 0.25, 0], ["Pt", "2c", 0.25, 0.25, 0.4996], ["Pt", "4f", 0.75, 0.25, 0.2901], ["Si", "2c", 0.25, 0.25, 0.1497]], "relaxed_in": "r²SCAN", "starting_structure": "a calculated one, made by putting other elements into a structure from the Materials Project or the Crystallography Open Database and relaxing it with the learned potential PET-OMat"}, "values": {"electron_phonon_coupling_lambda": 0.22, "lambda_by_the_element_that_moves": {"Pt": 0.21, "Si": 0.01}, "three_lowest_branches_share_of_lambda_percent": 22, "most_strongly_coupled_share_of_the_zone_that_gives_half_of_lambda_percent": 46, "superconducting_temperature_K": 0.0, "superconducting_temperature_at_other_mu_star_K": {"0.10": 0, "0.16": 0}, "superconducting_temperature_anisotropic_K": 0.0, "sommerfeld_coefficient_with_phonon_enhancement_mJ_per_K2_per_mol_of_formula_units": 6.0, "states_of_both_spins_at_fermi_level_per_eV_per_atom": 0.41, "plasma_energy_eV": 4.7, "root_mean_square_fermi_speed_1e6_m_per_s": 0.56, "coupling_weighted_logarithmic_mean_phonon_energy_meV": 12, "coupling_weighted_root_mean_square_phonon_energy_meV": 16, "lambda_times_mean_square_phonon_energy_meV2": 57, "phonon_energy_below_which_half_of_lambda_lies_meV": 12, "highest_phonon_energy_meV": 52}, "ground_state": {"method": "r²SCAN", "program": "dft", "energy_above_hull_meV_per_atom": 4, "magnetic_order": "none"}, "notes_on_the_results": {"notes": ["The values aren't for the structure given, but for the one to which it relaxes again in PBEsol without spin–orbit coupling, where its volume is 1.3% smaller.", "The density of states is averaged over much less than 0.1 eV, and a mean over that range differs from it.", "With an eighth of the points on the mesh for the Fermi surface, λ comes out 2% higher. The full mesh's density of states is within 3% of the converged one. The phonons' own mesh wasn't refined. At q = (0, 0, 0.5), q = (0.5, 0, 0.5) and q = (0.5, 0.5, 0.5) in the reciprocal axes of the cell that is given, where a distortion would double the primitive cell, the phonons are merely interpolated, so an instability there could be missed."]}, "run_times": {"this_property": ["PBEsol single point, 2 runs (10 atoms): 6 s (64 k-points) and 12 s (588 k-points) on 4 vCPUs (AMD EPYC).", "PBEsol relaxation (10 atoms, 256 k-points, 5 steps): 14 s on 4 vCPUs (AMD EPYC).", "PBEsol+SOC DFPT electron–phonon coupling with its ground state, Boltzmann resistivity and Eliashberg equations (10 atoms, 216 k-points, 8-point q-mesh, 4,096-point fine k- and q-mesh): 87 min on 60 vCPUs (AMD EPYC).", "Together these used 87 vCPU-hours."]}}